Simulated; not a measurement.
{"formula": "Li2SO4·H2O", "space_group": "P2_1", "property": "elastic stiffness", "method": {"name": "r²SCAN, from the stresses under strains of about 1% with the atoms relaxed, at 0 K", "program": "dft", "known_error": "In our tests of r²SCAN on semiconductors and insulators without moments, the bulk modulus was typically 6% from the measured one (167 crystals), and the shear modulus 4%, mostly too high (57)."}, "notes": ["The constants are the independent ones, in Voigt's notation, with x along a and y in the plane of a and b.", "The first three moduli are a polycrystal's, as Hill's means of Reuss's and Voigt's bounds, and they give the sound speeds and the Debye temperature. The hydrostatic bulk modulus is a single crystal's, in the limit of zero pressure. The minimum conductivity is Cahill's estimate of what vibrations alone would carry in the same solid fully disordered, at high temperature, and isn't the crystal's.", "An elastically stable crystal can still have unstable vibrations.", "The remaining notes are on the crystal's structure and ground state.", "The gap in r²SCAN is typically 20 to 30% too narrow, by our tests."], "structure": {"cell": {"a": 5.457, "b": 4.822, "c": 8.134, "beta": 107.04}, "sites": [["Li", "2a", 0.0593, 0, 0.3953], ["Li", "2a", 0.1958, 0.51, 0.0067], ["H", "2a", 0.4714, 0.8897, 0.3152], ["H", "2a", 0.4926, 0.633, 0.5489], ["S", "2a", 0.2088, 0.0125, 0.7918], ["O", "2a", 0.0649, 0.1243, 0.6209], ["O", "2a", 0.1025, 0.1336, 0.9241], ["O", "2a", 0.1759, 0.707, 0.7899], ["O", "2a", 0.4136, 0.9631, 0.4088], ["O", "2a", 0.481, 0.0868, 0.8289]], "relaxed_in": "r²SCAN", "starting_structure": "a measured one from the Crystallography Open Database"}, "values": {"bulk_modulus_GPa": 30.7, "shear_modulus_GPa": 20.1, "young_modulus_GPa": 49.4, "poisson_ratio": 0.23, "elastically_stable": true, "elastic_constants_GPa": {"C11": 58.0, "C12": 13.3, "C13": 22.1, "C22": 56.1, "C23": 17.4, "C33": 57.8, "C44": 29.8, "C55": 18.7, "C66": 15.4, "C15": -2.9, "C25": 3.7, "C35": 2.0, "C46": -0.7}, "density_g_per_cm3": 2.08, "hydrostatic_bulk_modulus_GPa": 30.6, "bulk_modulus_bounds_GPa": [30.6, 30.8], "shear_modulus_bounds_GPa": [19.4, 20.7], "universal_anisotropy_index": 0.34, "bulk_over_shear_modulus": 1.53, "young_moduli_along_x_y_z_GPa": [47.8, 49.3, 46.3], "linear_compressibilities_along_x_y_z_per_TPa": [10.7, 12.5, 9.54], "longitudinal_sound_speed_km_per_s": 5.26, "transverse_sound_speed_km_per_s": 3.11, "mean_sound_speed_km_per_s": 3.44, "debye_temperature_K": 472, "minimum_lattice_thermal_conductivity_W_per_m_K": 1.4}, "measured": ["Measured: bulk modulus 25.4 GPa (single crystal, 298 K, Reuss value from measured single-crystal elastic constants).", "Measured: bulk modulus 31.3 GPa (single crystal, 298 K, Reuss value from measured single-crystal elastic constants).", "Measured: density 2052 kg/m³ (monoclinic, class 2, single crystal, 298 K).", "Measured: density 2.06 g/cm³ (monoclinic).", "Measured: density 2.06 g/cm³ (monoclinic, single crystal, 298 K).", "Measured: longitudinal speed of sound 5.45 km/s (single crystal, thickness direction of transducer element)."], "ground_state": {"method": "r²SCAN", "program": "dft", "energy_above_hull_meV_per_atom": 0, "magnetic_order": "none"}, "run_times": {"this_property": ["r²SCAN relaxation in a fixed cell for the elastic constants, 9 runs (20 atoms, 90 k-points): from 14 s (4 steps) to 31 s (7 steps) on 16 vCPUs (AMD EPYC), summing to 3.2 min."]}}